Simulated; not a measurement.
{"formula": "Sr3Pt8Ag", "space_group": "R3m", "property": "relaxed structure and formation energy", "method": {"name": "r²SCAN", "program": "our DFT code", "known_error": "On alloys and other crystals with few anions or none in our tests, it missed measured formation enthalpies by 0.05 eV per atom and volumes by 1.5% on average. Its competing phases and elements may have used any of our builds. Put on one zero, their energies agreed within 0.13 meV per atom in nine of ten, but about one magnetic run in fifty ended in another state."}, "notes": ["A learned potential took the relaxation's first steps, and DFT finished it. No distortion of lower symmetry was looked for, except any that an order of spins or orbitals brings, so the crystal may be unstable against one.", "The values with spin–orbit coupling rest on a further run, with no atom moved. All the others leave it out. In our tests on six compounds, our DFT code and VASP differed by 0.01 eV per atom on average in the coupling's effect on the formation energy.", "The hull is built from a list of measured and predicted phases of these elements, in the same method. Most of those were relaxed by a learned potential and then loosely by DFT, which in a few left the potential's cell as it was.", "In our tests the cohesive energies of 22 transition metals missed by 0.4 eV per atom on average, and a compound carries its elements' errors in proportion.", "The states at the Fermi level are averaged over about 0.1 eV.", "A label such as Sr1 counts that element's sites, in the structure's order.", "The formation energy is relative to fcc Sr (ferromagnetic in r²SCAN, unlike the real metal; the moments lower that metal by about 8 meV per Sr atom), fcc Pt and fcc Ag.", "Our list of phases has no other structure of this formula, so none was compared."], "values": {"formation_energy_eV_per_atom": -0.76, "energy_above_hull_meV_per_atom": 0, "cohesive_energy_eV_per_atom": 5.24, "band_gap_eV": 0.0, "states_at_fermi_level_per_eV_per_atom": 0.58, "unenhanced_sommerfeld_coefficient_mJ_per_K2_per_mol_of_atoms": 1.38, "density_g_per_cm3": 13.93, "volume_Å3_per_atom": 19.19, "magnetic_order": "none", "formation_energy_with_spin_orbit_eV_per_atom": -0.728, "band_gap_with_spin_orbit_eV": 0.0, "states_at_fermi_level_with_spin_orbit_per_eV_per_atom": 0.58, "dimensions_of_bonding": 3, "is_polar": true, "nearest_neighbours_Å": {"Pt–Pt": 2.7, "Sr–Pt": 3.09, "Pt–Ag": 3.11}, "neighbours": {"Sr1": "12 Pt (3 at 3.09, 3 at 3.19 and 6 at 3.23 Å), 3 Ag at 3.29 Å and 1 Sr at 3.43 Å", "Sr2": "12 Pt (3 at 3.20, 6 at 3.21 and 3 at 3.24 Å) and 4 Sr (3 at 3.40 and 1 at 3.43 Å)", "Sr3": "12 Pt (6 at 3.15, 3 at 3.23 and 3 at 3.36 Å), 1 Ag at 3.28 Å and 3 Sr at 3.40 Å", "Pt1": "6 Pt (3 at 2.70 and 3 at 2.72 Å), 3 Ag at 3.19 Å and 3 Sr at 3.19 Å [icosahedron]", "Pt2": "6 Pt at 2.76 Å and 6 Sr (3 at 3.20 and 3 at 3.23 Å) [icosahedron]", "Pt3": "6 Pt at 2.71 to 2.76 Å, 1 Ag at 3.11 Å and 5 Sr (2 at 3.21, 2 at 3.23 and 1 at 3.36 Å) [icosahedron]", "Pt4": "6 Pt at 2.70 to 2.76 Å, 4 Sr (1 at 3.09, 2 at 3.15 and 1 at 3.24 Å) and 2 Ag at 3.22 Å [icosahedron]", "Ag": "12 Pt (3 at 3.11, 3 at 3.19 and 6 at 3.22 Å) and 4 Sr (1 at 3.28 and 3 at 3.29 Å)"}, "lowest_mixture_of_other_formulas": [{"formula": "SrPt3", "space_group": "R-3m", "share_of_atoms": 0.667, "formation_energy_eV_per_atom": -0.782, "structure_is_from": "OQMD"}, {"formula": "SrPt2", "space_group": "Fd-3m", "share_of_atoms": 0.25, "formation_energy_eV_per_atom": -0.946, "structure_is_from": "the Materials Project"}, {"formula": "Ag", "share_of_atoms": 0.083}], "energy_above_that_mixture_meV_per_atom": -3}, "structure": {"cell": {"a": 5.458, "c": 26.777}, "sites": [["Sr", "3a", 0, 0, 0], ["Sr", "3a", 0, 0, 0.128], ["Sr", "3a", 0, 0, 0.5085], ["Pt", "3a", 0, 0, 0.3156], ["Pt", "3a", 0, 0, 0.8159], ["Pt", "9b", 0.1676, 0.8324, 0.3979], ["Pt", "9b", 0.1664, 0.8336, 0.9005], ["Ag", "3a", 0, 0, 0.6311]], "relaxed_in": "r²SCAN", "before_relaxation": {"source": "a calculated one from the Alexandria database", "space_group": "R3m", "cell": {"a": 5.513, "c": 26.88}, "sites": [["Sr", "3a", 0, 0, 0], ["Sr", "3a", 0, 0, 0.1279], ["Sr", "3a", 0, 0, 0.5091], ["Pt", "3a", 0, 0, 0.3157], ["Pt", "3a", 0, 0, 0.816], ["Pt", "9b", 0.1674, 0.8326, 0.3982], ["Pt", "9b", 0.1665, 0.8335, 0.9003], ["Ag", "3a", 0, 0, 0.6316]]}}, "notes_on_the_results": {"notes": ["The relaxed crystal is itself among the listed phases, one from Alexandria.", "No lower state came from starting with parallel spins."]}, "run_times": {"relaxation_and_ground_state": ["The learned potential PET-MAD, first guess at the structure, which DFT may not use (12 atoms): 17 s on 4 vCPUs (AMD EPYC).", "Our DFT code, r²SCAN single point, 5 runs (12 atoms): from 14 s (49 k-points, spin-polarised) to 38 s (500 k-points) on 4 vCPUs (AMD EPYC), summing to 2.1 min.", "Our DFT code, r²SCAN relaxation (12 atoms, 196 k-points, 4 steps): 14 s on 16 vCPUs (AMD EPYC).", "Our DFT code, r²SCAN single point with band energies (12 atoms, 196 k-points, bands at 98 k-points): 20 s on 16 vCPUs (AMD EPYC).", "Our DFT code, r²SCAN single point with density of states (12 atoms, 108 k-points, 864-point k-mesh for the density of states): 14 s on 16 vCPUs (AMD EPYC).", "Our DFT code, r²SCAN+SOC single point with density of states (12 atoms, 108 k-points, 864-point k-mesh for the density of states): 43 s on 16 vCPUs (AMD EPYC).", "Together these used 34 vCPU-minutes."]}}